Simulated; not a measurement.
{"formula": "Rb3Ce2SnS6", "space_group": "C2/m", "property": "magnetic moments under pressure", "method": {"name": "r²SCAN+rVV10, from cells of slightly less and more volume with the shape and atoms relaxed, at 0 K", "program": "dft", "known_error": "In our tests of r²SCAN on three strongly magnetic metals, the net moment's fall with pressure was within 12% of the measured one in two of them, but three times too small in YFe₂, and in 29 crystals whose d ln m/d ln V was 1 or more, another meta-GGA found no magnetic order in half, and typically differed by a factor of two in the rest."}, "notes": ["The values leave out spin–orbit coupling.", "The remaining notes are on the crystal's structure and ground state.", "r²SCAN leaves the 4f electron of trivalent Ce at the Fermi level, which can make an insulator a metal. A partly filled 4f shell has several states in r²SCAN, and a calculation can end in one that is up to 0.1 eV per atom above the lowest.", "r²SCAN+rVV10 can give a metal moments that are too large, or that the real one lacks, and can choose the wrong order."], "caution": "The crystal's structure or ground state is in some doubt; see the notes after the results.", "values": {"log_moment_slope_with_log_volume": 0.27, "hydrostatic_bulk_modulus_GPa": 42.8}, "structure": {"cell": {"a": 7.282, "b": 12.598, "c": 7.9, "beta": 107.81}, "sites": [["Rb", "2a", 0, 0, 0], ["Rb", "4g", 0, 0.3397, 0], ["Ce", "4h", 0, 0.1672, 0.5], ["Sn", "2d", 0, 0.5, 0.5], ["S", "4i", 0.2189, 0, 0.6948], ["S", "8j", 0.2392, 0.3268, 0.6976]], "relaxed_in": "r²SCAN+rVV10", "starting_structure": "a calculated one from the Alexandria database"}, "ground_state": {"method": "r²SCAN+rVV10", "program": "dft", "energy_above_hull_meV_per_atom": 27, "magnetic_order": "antiferromagnetic", "kind_of_order_is_decided_in_this_method": false}, "notes_on_the_results": {"notes": ["With 2% less and more volume (steps of 0.02 in ln V), and the shape and atoms relaxed, in the same magnetic order, the pressure changes by +0.90 and −0.82 GPa, which is a bulk modulus of 42.8 GPa. Each 1% of volume changes a by 0.28%, b by 0.30% and c by 0.41%, and the angles too.", "The integral of the spin density's size, which is 0.11 μB per atom, changes by −0.52% when squeezed and by +0.56% when stretched, so d ln m/d ln V is 0.27.", "The remaining notes are on the crystal's structure and ground state.", "The magnetic order is undecided, since the states that were compared may fill their orbitals differently.", "The ground state's Fermi level lies less than 0.1 eV above a gap of about 0.3 eV, with 2 electrons between them for every 24 atoms, and less than 0.1 eV below a gap of about 0.7 eV, with 2 holes between them for every 24 atoms."]}, "run_times": {"this_property": ["r²SCAN+rVV10 relaxation in a fixed cell, 7 runs (24 atoms, 147 k-points, spin-polarised): from 5.1 min to 27 min (both of those: 4 steps) on 16 vCPUs, summing to 72 min."]}}